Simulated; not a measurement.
{"formula": "C16H10N4O2", "space_group": "P-1", "property": "orbital make-up of the electronic states", "method": {"name": "r²SCAN+rVV10, with Löwdin's projections of the states", "program": "our DFT code", "known_error": "In our tests on 61 crystals, our DFT code and VASP agreed within 0.05 eV on a centre and 1 point on a share nine times in ten, but another choice of orbitals often changes a share by 10 to 60% of itself, and typically moves a centre by 0.1 eV, or by 0.3 for an early metal's d and 0.7 for a metal's p."}, "notes": ["Our DFT code projects the states on free atoms' orbitals, made orthogonal by Löwdin's method, and our own script averages over energy, so counts and shares are approximate.", "A shell's centre is the mean energy of the middle 80% of its filled states, over all its element's atoms, and its marks are the means around their 10% and 90% points. Its count includes its share of the bonds, so a formally empty shell has one too.", "Energies are from the valence-band top, and states are counted down to −12 eV. A shell may have gaps between its marks, so its centre is a mean and needn't be a level. Weight in a distant band can pull a mark far out, and the centre too.", "The shares of the highest filled and the lowest empty state are means over any states that are degenerate with them. Those within 0.3 eV can differ, since a flatter band nearby can outweigh that state.", "The rest of the states lies in shells that aren't named, such as most elements' outer s, or in no orbital, as between the atoms.", "The remaining notes are on the crystal's structure and ground state.", "In a crystal of molecules, the gap in r²SCAN+rVV10 was typically 35 to 45% narrower than by G₀W₀ in our tests."], "caution": "Some of these results are doubtful; see the notes after them.", "values": {"filled_shells": {"C 2p": {"electrons_per_atom": 2.7, "centre_eV": -4.71, "lower_mark_eV": -9.5, "upper_mark_eV": -0.8}, "H 1s": {"electrons_per_atom": 0.7, "centre_eV": -5.68, "lower_mark_eV": -9.9, "upper_mark_eV": -3.0}, "O 2p": {"electrons_per_atom": 4.6, "centre_eV": -3.71, "lower_mark_eV": -6.9, "upper_mark_eV": -0.7}, "N 2p": {"electrons_per_atom": 3.2, "centre_eV": -4.85, "lower_mark_eV": -10.4, "upper_mark_eV": -1.0}}, "shares_within_0.3_eV_of_the_valence_band_top_percent": {"C 2p": 75, "N 2p": 17, "O 2p": 6, "the rest": 1}, "shares_within_0.3_eV_of_the_conduction_band_bottom_percent": {"C 2p": 65, "N 2p": 16, "O 2p": 15, "the rest": 4}, "shares_of_the_highest_filled_state_percent": {"C 2p": 75, "N 2p": 17, "O 2p": 7, "the rest": 1}, "shares_of_the_lowest_empty_state_percent": {"C 2p": 65, "N 2p": 16, "O 2p": 15, "the rest": 4}}, "structure": {"cell": {"a": 7.29, "b": 7.567, "c": 11.962, "alpha": 75.01, "beta": 83.36, "gamma": 80.7}, "sites": [["C", "2i", 0.0348, 0.4505, 0.1482], ["C", "2i", 0.0421, 0.6945, 0.8711], ["C", "2i", 0.0812, 0.1727, 0.0876], ["C", "2i", 0.1473, 0.2883, 0.4674], ["C", "2i", 0.2101, 0.0987, 0.4679], ["C", "2i", 0.2217, 0.992, 0.3873], ["C", "2i", 0.2265, 0.4646, 0.127], ["C", "2i", 0.2266, 0.3412, 0.7791], ["C", "2i", 0.2459, 0.6347, 0.1532], ["C", "2i", 0.2648, 0.1524, 0.7496], ["C", "2i", 0.2701, 0.0174, 0.5796], ["C", "2i", 0.2733, 0.1823, 0.0678], ["C", "2i", 0.2933, 0.8069, 0.4217], ["C", "2i", 0.3441, 0.8325, 0.6145], ["C", "2i", 0.3484, 0.3274, 0.0873], ["C", "2i", 0.3533, 0.729, 0.5333], ["H", "2i", 0.0276, 0.0561, 0.0729], ["H", "2i", 0.0876, 0.3986, 0.3989], ["H", "2i", 0.1893, 0.7043, 0.855], ["H", "2i", 0.1753, 0.0515, 0.301], ["H", "2i", 0.3018, 0.7197, 0.3617], ["H", "2i", 0.3635, 0.0737, 0.0368], ["H", "2i", 0.3719, 0.6948, 0.1488], ["H", "2i", 0.3934, 0.7723, 0.6996], ["H", "2i", 0.4071, 0.5835, 0.5578], ["H", "2i", 0.4969, 0.334, 0.073], ["O", "2i", 0.3248, 0.0148, 0.8202], ["O", "2i", 0.3525, 0.4278, 0.7797], ["N", "2i", 0.0447, 0.3939, 0.8137], ["N", "2i", 0.0864, 0.7173, 0.1883], ["N", "2i", 0.1646, 0.3234, 0.5668], ["N", "2i", 0.2393, 0.1582, 0.6371]], "relaxed_in": "r²SCAN+rVV10", "starting_structure": "a measured one from the Crystallography Open Database"}, "ground_state": {"method": "r²SCAN+rVV10", "program": "our DFT code", "energy_above_hull_meV_per_atom": 279, "magnetic_order": "none"}, "notes_on_the_results": {"notes": ["What a shell has below the lowest energy that is counted, as in the 2s bands of N, O and F, is left out, so its count can be short. That limit may run through a band here, so the marks and centres of N 2p may depend on it."]}, "run_times": {"this_property": ["Our DFT code, r²SCAN+rVV10 single point with density of states (64 atoms, 48 k-points, 320-point k-mesh for the density of states): 2.6 min on 16 vCPUs (Intel Xeon)."]}}